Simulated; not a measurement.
{"formula": "KNdTe2", "space_group": "R-3m", "property": "Bader charges", "method": {"name": "r²SCAN+rVV10, with Bader's analysis of the density", "program": "our DFT code", "known_error": "In our tests on ten compounds of lanthanides with 4f in the core, our DFT code's charge on the lanthanide was 0.03 to 0.08 e higher than VASP's, and no other element's differed by more."}, "notes": ["A Bader charge is not an oxidation state: in a salt it's usually smaller, and in an alloy it also counts how the atoms share the space.", "Our own script averages the atoms' charges, and gives any maximum of the density on a bond between two like atoms of a non-metal or metalloid to those atoms.", "The values leave out spin–orbit coupling.", "The remaining notes are on the crystal's structure and ground state.", "Nd is calculated as trivalent, with its 4f electrons held in the core, so their moment and levels are left out. Its PAW file is pslibrary's, regenerated with an added f projector that was set by agreement with VASP.", "The gap in r²SCAN+rVV10 is typically 20 to 30% too narrow, by our tests.", "With spin–orbit coupling a gap in r²SCAN+rVV10 is usually too narrow, so it needn't be nearer the real one than the gap without.", "The ground state's values with spin–orbit coupling are our DFT code's without it, plus the changes that VASP finds in r²SCAN, since our DFT code can't add it with our PAW files that hold 4f electrons in the core."], "caution": "The crystal's structure or ground state is in some doubt; see the notes after the results.", "values": {"mean_charges_e": {"K": 0.79, "Nd": 1.79, "Te": -1.29}, "mean_basin_volumes_Å3": {"K": 22.3, "Nd": 21.6, "Te": 51.8}}, "structure": {"cell": {"a": 4.583, "c": 24.335}, "sites": [["K", "3a", 0, 0, 0], ["Nd", "3b", 0, 0, 0.5], ["Te", "6c", 0, 0, 0.2395]], "relaxed_in": "r²SCAN+rVV10", "starting_structure": "a measured one from the Crystallography Open Database"}, "ground_state": {"method": "r²SCAN+rVV10", "program": "our DFT code", "energy_above_hull_meV_per_atom": 0, "magnetic_order_without_4f_moments": "none"}, "notes_on_the_results": {"notes": ["The remaining notes are on the crystal's structure and ground state.", "The ground state's band edges weren't searched for again with spin–orbit coupling, so its gap with that may be too wide."]}, "run_times": {"this_property": ["Our DFT code, r²SCAN+rVV10 single point with Bader charges (4 atoms, 256 k-points): 12 s on 4 vCPUs (AMD EPYC)."]}}